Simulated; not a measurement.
{"material": "amorphous La₀.₆Y₀.₄O₀.₉₁N₀.₃₉ on GaN", "family": "amorphous insulators on GaN and silicon carbide", "design": {"channel": "GaN", "host": "La", "guest": "Y", "share": 0.4, "nitrogen": 0.3}, "what": "one periodic stack of amorphous La₀.₆Y₀.₄O₀.₉₁N₀.₃₉ and GaN(0001), with two interfaces", "formula": "Ga120La26Y17H18N139O45", "method": "Quenched from the melt with the learned potential PET-MAD, and partly relaxed in r²SCAN with the channel's inner planes held. The barriers use this stack's line-up, HSE06 edges for the channel, and dielectric-dependent PBE0 edges for the vibrating glass. The channel is two mirrored halves, whose backs are capped with hydrogen and face each other across a gap.", "check_against_measurements": {"summary": "Barriers for holes were compared with 18 photoemission values from three groups, mostly of simple oxides on GaN. A change of insulator within one group's values was 0.63 eV off, against 1.03 eV for predicting no change, but among the metal oxides alone it was hardly better than predicting no change. Barriers for electrons failed the same check (1.6 eV off, no better than no change), and oxynitrides, the interface's own dipole and the other properties are unchecked.", "properties": {"barrier for holes": {"bar": "missed, with an error in a change of 0.63 eV, where 0.5 was allowed and predicting no change gives 1.03", "least_change_taken_as_resolved": "0.65 eV"}}, "failed": {"barrier for electrons": "an error in a change of 1.63 eV, against a bar of 0.50 and 1.60 for predicting no change"}}, "known_limit": "Against 12 measured cases on GaN and SiC, ten of this method's conduction edges were within about 0.8 eV, as often high as low. MgO's was about 3 eV too low, and that of an oxide of Al and Ti 1.5 eV too high. So a change in the barrier for electrons between insulators was no better than predicting none.", "caveats": ["By our own rule, a cell is partly crystallised if its cations' strongest Bragg peak is over half a perfect crystal's. Glassy ones have 0.15 to 0.4 of it, and some lie between.", "The hybrid's gaps of these glasses can miss those of real films by about 2 eV either way. Silica's is 9.9 eV against a measured 8.9 (Afanas'ev and Stesmans, 2000), and MgO's barriers on GaN are 2.3 eV for holes and 0.1 for electrons, against a measured 1.2 and 2.8 (Supardan and colleagues, 2019)."], "against_photoemission": "This very pair wasn't compared. In the check's La₂O₃ on GaN, the barrier for holes is 0.97 eV below one group's measured value. Nitrogen moves the valence edge, and this design may miss by another amount.", "quench_ps": 13.8, "partly_crystallised": false, "strongest_bragg_peak_of_the_cations": 0.469, "barriers_ev": {"electrons": 0.416, "holes": -0.474}, "r2scan_gap_at_one_k_point_ev": 0.35, "largest_force_left_ev_angstrom": 0.795, "structure_from_learned_potential": {"lattice_angstrom": [[9.567, 5.524, 0.0], [-9.567, 5.524, 0.0], [0.0, 0.0, 48.913]], "sites_fractional": [["Ga", 0.0106, 0.5085, 0.5743], ["Ga", 0.1672, 0.8479, 0.5753], ["Ga", 0.9996, 0.9951, 0.5639], ["Ga", 0.165, 0.3274, 0.5745], ["Ga", 0.3308, 0.6642, 0.5631], ["Ga", 0.3462, 0.1745, 0.5747], ["Ga", 0.5016, 0.5071, 0.5749], ["Ga", 0.6703, 0.8354, 0.5733], ["Ga", 0.4954, 0.9943, 0.5741], ["Ga", 0.6766, 0.3274, 0.5764], ["Ga", 0.8249, 0.6493, 0.5776], ["Ga", 0.8413, 0.1698, 0.5731], ["N", 0.1702, 0.68, 0.5601], ["N", 0.3356, 0.0043, 0.5607], ["N", 0.1714, 0.1643, 0.5607], ["N", 0.3292, 0.4942, 0.5597], ["N", 0.5016, 0.8316, 0.5599], ["N", 0.5119, 0.3423, 0.5622], ["N", 0.6699, 0.6683, 0.5613], ["N", 0.8345, 0.0003, 0.5591], ["N", 0.6663, 0.1572, 0.5609], ["N", 0.8383, 0.4946, 0.5611], ["N", 0.992, 0.8227, 0.5607], ["N", 0.0063, 0.3389, 0.5608], ["Ga", 0.1636, 0.668, 0.5194], ["Ga", 0.3336, 0.0006, 0.5207], ["Ga", 0.17, 0.1688, 0.5196], ["Ga", 0.3334, 0.4964, 0.5193], ["Ga", 0.503, 0.8363, 0.5192], ["Ga", 0.5031, 0.3351, 0.5215], ["Ga", 0.6679, 0.6665, 0.5212], ["Ga", 0.8313, 0.0003, 0.519], ["Ga", 0.6665, 0.1663, 0.5209], ["Ga", 0.833, 0.4987, 0.5212], ["Ga", 0.9983, 0.8282, 0.5199], ["Ga", 0.0008, 0.3346, 0.5207], ["N", 0.0, 0.5, 0.5074], ["N", 0.1667, 0.8333, 0.5074], ["N", 0.0, 0.0, 0.5074], ["N", 0.1667, 0.3333, 0.5074], ["N", 0.3333, 0.6667, 0.5074], ["N", 0.3333, 0.1667, 0.5074], ["N", 0.5, 0.5, 0.5074], ["N", 0.6667, 0.8333, 0.5074], ["N", 0.5, 0.0, 0.5074], ["N", 0.6667, 0.3333, 0.5074], ["N", 0.8333, 0.6667, 0.5074], ["N", 0.8333, 0.1667, 0.5074], ["Ga", 0.0, 0.5, 0.4674], ["Ga", 0.1667, 0.8333, 0.4674], ["Ga", 0.0, 0.0, 0.4674], ["Ga", 0.1667, 0.3333, 0.4674], ["Ga", 0.3333, 0.6667, 0.4674], ["Ga", 0.3333, 0.1667, 0.4674], ["Ga", 0.5, 0.5, 0.4674], ["Ga", 0.6667, 0.8333, 0.4674], ["Ga", 0.5, 0.0, 0.4674], ["Ga", 0.6667, 0.3333, 0.4674], ["Ga", 0.8333, 0.6667, 0.4674], ["Ga", 0.8333, 0.1667, 0.4674], ["N", 0.1667, 0.6667, 0.4543], ["N", 0.3333, 1.0, 0.4543], ["N", 0.1667, 0.1667, 0.4543], ["N", 0.3333, 0.5, 0.4543], ["N", 0.5, 0.8333, 0.4543], ["N", 0.5, 0.3333, 0.4543], ["N", 0.6667, 0.6667, 0.4543], ["N", 0.8333, 1.0, 0.4543], ["N", 0.6667, 0.1667, 0.4543], ["N", 0.8333, 0.5, 0.4543], ["N", 0.0, 0.8333, 0.4543], ["N", 1.0, 0.3333, 0.4543], ["Ga", 0.1667, 0.6667, 0.4143], ["Ga", 0.3333, 1.0, 0.4143], ["Ga", 0.1667, 0.1667, 0.4143], ["Ga", 0.3333, 0.5, 0.4143], ["Ga", 0.5, 0.8333, 0.4143], ["Ga", 0.5, 0.3333, 0.4143], ["Ga", 0.6667, 0.6667, 0.4143], ["Ga", 0.8333, 1.0, 0.4143], ["Ga", 0.6667, 0.1667, 0.4143], ["Ga", 0.8333, 0.5, 0.4143], ["Ga", 0.0, 0.8333, 0.4143], ["Ga", 1.0, 0.3333, 0.4143], ["N", 0.0, 0.5, 0.4012], ["N", 0.1667, 0.8333, 0.4012], ["N", 0.0, 0.0, 0.4012], ["N", 0.1667, 0.3333, 0.4012], ["N", 0.3333, 0.6667, 0.4012], ["N", 0.3333, 0.1667, 0.4012], ["N", 0.5, 0.5, 0.4012], ["N", 0.6667, 0.8333, 0.4012], ["N", 0.5, 0.0, 0.4012], ["N", 0.6667, 0.3333, 0.4012], ["N", 0.8333, 0.6667, 0.4012], ["N", 0.8333, 0.1667, 0.4012], ["Ga", 0.0, 0.5, 0.3612], ["Ga", 0.1667, 0.8333, 0.3612], ["Ga", 0.0, 0.0, 0.3612], ["Ga", 0.1667, 0.3333, 0.3612], ["Ga", 0.3333, 0.6667, 0.3612], ["Ga", 0.3333, 0.1667, 0.3612], ["Ga", 0.5, 0.5, 0.3612], ["Ga", 0.6667, 0.8333, 0.3612], ["Ga", 0.5, 0.0, 0.3612], ["Ga", 0.6667, 0.3333, 0.3612], ["Ga", 0.8333, 0.6667, 0.3612], ["Ga", 0.8333, 0.1667, 0.3612], ["N", 0.1667, 0.6667, 0.3481], ["N", 0.3333, 1.0, 0.3481], ["N", 0.1667, 0.1667, 0.3481], ["N", 0.3333, 0.5, 0.3481], ["N", 0.5, 0.8333, 0.3481], ["N", 0.5, 0.3333, 0.3481], ["N", 0.6667, 0.6667, 0.3481], ["N", 0.8333, 1.0, 0.3481], ["N", 0.6667, 0.1667, 0.3481], ["N", 0.8333, 0.5, 0.3481], ["N", 0.0, 0.8333, 0.3481], ["N", 1.0, 0.3333, 0.3481], ["H", 0.3333, 1.0, 0.3273], ["H", 0.1667, 0.1667, 0.3273], ["H", 0.3333, 0.5, 0.3273], ["H", 0.5, 0.8333, 0.3273], ["H", 0.6667, 0.6667, 0.3273], ["H", 0.6667, 0.1667, 0.3273], ["H", 0.8333, 0.5, 0.3273], ["H", 0.0, 0.8333, 0.3273], ["H", 1.0, 0.3333, 0.3273], ["Ga", 0.0003, 0.5026, 0.012], ["Ga", 0.1618, 0.8275, 0.9984], ["Ga", 0.0113, 0.0064, 0.9995], ["Ga", 0.1598, 0.3322, 0.9974], ["Ga", 0.3418, 0.6673, 0.9945], ["Ga", 0.3357, 0.1734, 0.9987], ["Ga", 0.4985, 0.4955, 0.999], ["Ga", 0.6831, 0.8434, 0.9956], ["Ga", 0.4983, 0.9949, 0.0063], ["Ga", 0.6673, 0.3306, 0.9984], ["Ga", 0.8303, 0.6676, 0.0091], ["Ga", 0.837, 0.169, 0.0067], ["N", 0.1726, 0.6684, 0.0129], ["N", 0.3306, 0.9982, 0.0112], ["N", 0.1716, 0.1723, 0.0133], ["N", 0.3318, 0.4982, 0.0115], ["N", 0.5077, 0.8321, 0.0115], ["N", 0.5053, 0.3335, 0.0128], ["N", 0.6628, 0.6675, 0.013], ["N", 0.8428, 0.0051, 0.0134], ["N", 0.6662, 0.1644, 0.0135], ["N", 0.83, 0.4991, 0.0144], ["N", 0.0008, 0.8341, 0.0136], ["N", 0.9989, 0.3352, 0.0161], ["Ga", 0.1728, 0.6714, 0.0538], ["Ga", 0.3317, 0.001, 0.0532], ["Ga", 0.1678, 0.1683, 0.0528], ["Ga", 0.3326, 0.4995, 0.0517], ["Ga", 0.5008, 0.8304, 0.0527], ["Ga", 0.4998, 0.3336, 0.0527], ["Ga", 0.6624, 0.6664, 0.0537], ["Ga", 0.8341, 0.9981, 0.0537], ["Ga", 0.6665, 0.1676, 0.0546], ["Ga", 0.83, 0.4982, 0.0557], ["Ga", 0.0025, 0.8361, 0.0542], ["Ga", 0.0019, 0.3315, 0.0559], ["N", 0.0, 0.5, 0.0662], ["N", 0.1667, 0.8333, 0.0662], ["N", 0.0, 0.0, 0.0662], ["N", 0.1667, 0.3333, 0.0662], ["N", 0.3333, 0.6667, 0.0662], ["N", 0.3333, 0.1667, 0.0662], ["N", 0.5, 0.5, 0.0662], ["N", 0.6667, 0.8333, 0.0662], ["N", 0.5, 0.0, 0.0662], ["N", 0.6667, 0.3333, 0.0662], ["N", 0.8333, 0.6667, 0.0662], ["N", 0.8333, 0.1667, 0.0662], ["Ga", 0.0, 0.5, 0.1062], ["Ga", 0.1667, 0.8333, 0.1062], ["Ga", 0.0, 0.0, 0.1062], ["Ga", 0.1667, 0.3333, 0.1062], ["Ga", 0.3333, 0.6667, 0.1062], ["Ga", 0.3333, 0.1667, 0.1062], ["Ga", 0.5, 0.5, 0.1062], ["Ga", 0.6667, 0.8333, 0.1062], ["Ga", 0.5, 0.0, 0.1062], ["Ga", 0.6667, 0.3333, 0.1062], ["Ga", 0.8333, 0.6667, 0.1062], ["Ga", 0.8333, 0.1667, 0.1062], ["N", 0.1667, 0.6667, 0.1193], ["N", 0.3333, 1.0, 0.1193], ["N", 0.1667, 0.1667, 0.1193], ["N", 0.3333, 0.5, 0.1193], ["N", 0.5, 0.8333, 0.1193], ["N", 0.5, 0.3333, 0.1193], ["N", 0.6667, 0.6667, 0.1193], ["N", 0.8333, 1.0, 0.1193], ["N", 0.6667, 0.1667, 0.1193], ["N", 0.8333, 0.5, 0.1193], ["N", 0.0, 0.8333, 0.1193], ["N", 1.0, 0.3333, 0.1193], ["Ga", 0.1667, 0.6667, 0.1593], ["Ga", 0.3333, 1.0, 0.1593], ["Ga", 0.1667, 0.1667, 0.1593], ["Ga", 0.3333, 0.5, 0.1593], ["Ga", 0.5, 0.8333, 0.1593], ["Ga", 0.5, 0.3333, 0.1593], ["Ga", 0.6667, 0.6667, 0.1593], ["Ga", 0.8333, 1.0, 0.1593], ["Ga", 0.6667, 0.1667, 0.1593], ["Ga", 0.8333, 0.5, 0.1593], ["Ga", 0.0, 0.8333, 0.1593], ["Ga", 1.0, 0.3333, 0.1593], ["N", 0.0, 0.5, 0.1724], ["N", 0.1667, 0.8333, 0.1724], ["N", 0.0, 0.0, 0.1724], ["N", 0.1667, 0.3333, 0.1724], ["N", 0.3333, 0.6667, 0.1724], ["N", 0.3333, 0.1667, 0.1724], ["N", 0.5, 0.5, 0.1724], ["N", 0.6667, 0.8333, 0.1724], ["N", 0.5, 0.0, 0.1724], ["N", 0.6667, 0.3333, 0.1724], ["N", 0.8333, 0.6667, 0.1724], ["N", 0.8333, 0.1667, 0.1724], ["Ga", 0.0, 0.5, 0.2124], ["Ga", 0.1667, 0.8333, 0.2124], ["Ga", 0.0, 0.0, 0.2124], ["Ga", 0.1667, 0.3333, 0.2124], ["Ga", 0.3333, 0.6667, 0.2124], ["Ga", 0.3333, 0.1667, 0.2124], ["Ga", 0.5, 0.5, 0.2124], ["Ga", 0.6667, 0.8333, 0.2124], ["Ga", 0.5, 0.0, 0.2124], ["Ga", 0.6667, 0.3333, 0.2124], ["Ga", 0.8333, 0.6667, 0.2124], ["Ga", 0.8333, 0.1667, 0.2124], ["N", 0.1667, 0.6667, 0.2255], ["N", 0.3333, 1.0, 0.2255], ["N", 0.1667, 0.1667, 0.2255], ["N", 0.3333, 0.5, 0.2255], ["N", 0.5, 0.8333, 0.2255], ["N", 0.5, 0.3333, 0.2255], ["N", 0.6667, 0.6667, 0.2255], ["N", 0.8333, 1.0, 0.2255], ["N", 0.6667, 0.1667, 0.2255], ["N", 0.8333, 0.5, 0.2255], ["N", 0.0, 0.8333, 0.2255], ["N", 1.0, 0.3333, 0.2255], ["H", 0.3333, 1.0, 0.2463], ["H", 0.1667, 0.1667, 0.2463], ["H", 0.3333, 0.5, 0.2463], ["H", 0.5, 0.8333, 0.2463], ["H", 0.6667, 0.6667, 0.2463], ["H", 0.6667, 0.1667, 0.2463], ["H", 0.8333, 0.5, 0.2463], ["H", 0.0, 0.8333, 0.2463], ["H", 1.0, 0.3333, 0.2463], ["Y", 0.2943, 0.3319, 0.935], ["La", 0.333, 0.7446, 0.8962], ["O", 0.9014, 0.1229, 0.6619], ["La", 0.9896, 0.0214, 0.8132], ["N", 0.1088, 0.6224, 0.7933], ["O", 0.9933, 0.9115, 0.9072], ["O", 0.7054, 0.3264, 0.9629], ["La", 0.6845, 0.0614, 0.634], ["N", 0.2227, 0.1366, 0.661], ["O", 0.7128, 0.6707, 0.9143], ["Y", 0.3429, 0.0271, 0.6401], ["N", 0.0392, 0.6707, 0.7263], ["O", 0.548, 0.16, 0.7634], ["N", 0.0901, 0.3104, 0.9616], ["N", 0.1849, 0.8316, 0.8808], ["O", 0.7358, 0.0715, 0.7276], ["O", 0.0806, 0.5531, 0.6105], ["La", 0.7552, 0.4099, 0.8358], ["N", 0.9174, 0.4862, 0.6648], ["La", 0.0317, 0.0412, 0.6339], ["La", 0.5661, 0.1236, 0.7119], ["La", 0.7863, 0.8847, 0.8812], ["O", 0.1676, 0.2992, 0.6118], ["N", 0.015, 0.0114, 0.7221], ["O", 0.0465, 0.3443, 0.722], ["Y", 0.2377, 0.12, 0.7061], ["N", 0.3702, 0.2287, 0.8999], ["Y", 0.928, 0.1328, 0.705], ["La", 0.9157, 0.775, 0.705], ["O", 0.3961, 0.5314, 0.9078], ["La", 0.0214, 0.3068, 0.8803], ["La", 0.0862, 0.5398, 0.9503], ["O", 0.669, 0.8594, 0.6107], ["Y", 0.0154, 0.6883, 0.6357], ["O", 0.1011, 0.5361, 0.9048], ["La", 0.2732, 0.9961, 0.9339], ["La", 0.1419, 0.7893, 0.8293], ["N", 0.6793, 0.6339, 0.7243], ["O", 0.7278, 0.4981, 0.7855], ["O", 0.1453, 0.8947, 0.6116], ["O", 0.8982, 0.5868, 0.9337], ["N", 0.7386, 0.8588, 0.9591], ["Y", 0.6987, 0.3931, 0.6464], ["Y", 0.9323, 0.4566, 0.709], ["O", 0.9893, 0.5182, 0.8485], ["O", 0.1246, 0.7965, 0.9617], ["La", 0.6874, 0.6981, 0.6386], ["O", 0.7064, 0.2808, 0.6117], ["N", 0.9504, 0.7925, 0.8035], ["Y", 0.9423, 0.1051, 0.9403], ["Y", 0.6009, 0.4279, 0.7459], ["O", 0.5672, 0.1564, 0.6636], ["La", 0.4333, 0.4354, 0.8696], ["N", 0.3319, 0.663, 0.9563], ["O", 0.5243, 0.7588, 0.6644], ["N", 0.6716, 0.9338, 0.784], ["Y", 0.3529, 0.3525, 0.6371], ["Y", 0.1824, 0.3242, 0.7525], ["Y", 0.5413, 0.6788, 0.9398], ["O", 0.4473, 0.9624, 0.9188], ["La", 0.1086, 0.4332, 0.8143], ["O", 0.3288, 0.9844, 0.7073], ["La", 0.3397, 0.7172, 0.7727], ["O", 0.7464, 0.357, 0.8877], ["O", 0.2792, 0.4885, 0.7816], ["O", 0.7641, 0.8736, 0.835], ["O", 0.9277, 0.8197, 0.6579], ["Y", 0.1693, 0.062, 0.877], ["Y", 0.5833, 0.9163, 0.8269], ["Y", 0.8993, 0.7878, 0.9436], ["O", 0.3467, 0.1896, 0.9614], ["O", 0.7205, 0.3536, 0.723], ["O", 0.2474, 0.7941, 0.6542], ["La", 0.2586, 0.7552, 0.7003], ["N", 0.5865, 0.7814, 0.7888], ["N", 0.6375, 0.1503, 0.828], ["O", 0.9989, 0.0869, 0.8586], ["O", 0.4735, 0.5467, 0.6108], ["O", 0.4608, 0.9535, 0.6118], ["O", 0.0401, 0.0028, 0.9626], ["O", 0.2149, 0.0468, 0.8313], ["La", 0.6129, 0.1103, 0.8881], ["O", 0.2673, 0.488, 0.6593], ["N", 0.3668, 0.3303, 0.73], ["O", 0.5557, 0.4727, 0.6616], ["La", 0.6552, 0.4197, 0.9279], ["O", 0.0084, 0.2237, 0.7861], ["Y", 0.7142, 0.68, 0.811], ["La", 0.9574, 0.6298, 0.8881], ["La", 0.4357, 0.1136, 0.8045], ["O", 0.5101, 0.4922, 0.9609], ["O", 0.8119, 0.0995, 0.9025], ["La", 0.6592, 0.8279, 0.7401], ["Y", 0.9531, 0.6476, 0.7711], ["O", 0.1082, 0.2144, 0.9093], ["O", 0.3759, 0.8855, 0.8106], ["O", 0.3782, 0.1974, 0.6118], ["O", 0.5536, 0.8751, 0.8721], ["O", 0.2228, 0.413, 0.8526], ["N", 0.6568, 0.5422, 0.8476], ["La", 0.7606, 0.1606, 0.7743], ["La", 0.4469, 0.5478, 0.6974], ["N", 0.42, 0.72, 0.727], ["La", 0.0289, 0.3683, 0.6399], ["La", 0.3748, 0.7012, 0.6303], ["N", 0.8036, 0.6004, 0.6152], ["O", 0.8839, 0.1614, 0.6093]]}, "structure_after_r2scan": {"lattice_angstrom": [[9.567, 5.524, 0.0], [-9.567, 5.524, 0.0], [0.0, 0.0, 48.913]], "sites_fractional": [["Ga", 0.0061, 0.5056, 0.5748], ["Ga", 0.1641, 0.8448, 0.5755], ["Ga", 0.9998, 0.997, 0.5645], ["Ga", 0.1611, 0.3258, 0.5744], ["Ga", 0.331, 0.6646, 0.5636], ["Ga", 0.3429, 0.1716, 0.5745], ["Ga", 0.5, 0.5063, 0.5749], ["Ga", 0.6722, 0.834, 0.5735], ["Ga", 0.4937, 0.994, 0.5747], ["Ga", 0.6724, 0.3313, 0.5784], ["Ga", 0.8267, 0.6559, 0.5759], ["Ga", 0.8349, 0.1688, 0.5741], ["N", 0.1686, 0.6775, 0.5604], ["N", 0.3333, 0.0017, 0.5605], ["N", 0.1708, 0.165, 0.56], ["N", 0.3265, 0.4936, 0.5596], ["N", 0.5023, 0.8318, 0.56], ["N", 0.508, 0.3412, 0.5621], ["N", 0.6663, 0.6668, 0.5602], ["N", 0.8349, 0.0025, 0.5592], ["N", 0.6628, 0.1599, 0.5616], ["N", 0.8357, 0.4941, 0.5611], ["N", 0.9938, 0.8267, 0.5596], ["N", 0.0021, 0.3366, 0.5607], ["Ga", 0.1634, 0.6678, 0.52], ["Ga", 0.3334, 0.0004, 0.521], ["Ga", 0.1699, 0.1687, 0.5198], ["Ga", 0.333, 0.4964, 0.5197], ["Ga", 0.5031, 0.8364, 0.5198], ["Ga", 0.5031, 0.3351, 0.522], ["Ga", 0.6671, 0.6663, 0.521], ["Ga", 0.8315, 0.0008, 0.5195], ["Ga", 0.666, 0.1669, 0.5217], ["Ga", 0.8324, 0.4979, 0.5217], ["Ga", 0.9984, 0.8291, 0.5199], ["Ga", 0.0, 0.3341, 0.5211], ["N", 0.0, 0.5, 0.5074], ["N", 0.1667, 0.8333, 0.5074], ["N", 0.0, 0.0, 0.5074], ["N", 0.1667, 0.3333, 0.5074], ["N", 0.3333, 0.6667, 0.5074], ["N", 0.3333, 0.1667, 0.5074], ["N", 0.5, 0.5, 0.5074], ["N", 0.6667, 0.8333, 0.5074], ["N", 0.5, 0.0, 0.5074], ["N", 0.6667, 0.3333, 0.5074], ["N", 0.8333, 0.6667, 0.5074], ["N", 0.8333, 0.1667, 0.5074], ["Ga", 0.0, 0.5, 0.4674], ["Ga", 0.1667, 0.8333, 0.4674], ["Ga", 0.0, 0.0, 0.4674], ["Ga", 0.1667, 0.3333, 0.4674], ["Ga", 0.3333, 0.6667, 0.4674], ["Ga", 0.3333, 0.1667, 0.4674], ["Ga", 0.5, 0.5, 0.4674], ["Ga", 0.6667, 0.8333, 0.4674], ["Ga", 0.5, 0.0, 0.4674], ["Ga", 0.6667, 0.3333, 0.4674], ["Ga", 0.8333, 0.6667, 0.4674], ["Ga", 0.8333, 0.1667, 0.4674], ["N", 0.1667, 0.6667, 0.4543], ["N", 0.3333, 1.0, 0.4543], ["N", 0.1667, 0.1667, 0.4543], ["N", 0.3333, 0.5, 0.4543], ["N", 0.5, 0.8333, 0.4543], ["N", 0.5, 0.3333, 0.4543], ["N", 0.6667, 0.6667, 0.4543], ["N", 0.8333, 1.0, 0.4543], ["N", 0.6667, 0.1667, 0.4543], ["N", 0.8333, 0.5, 0.4543], ["N", 0.0, 0.8333, 0.4543], ["N", 1.0, 0.3333, 0.4543], ["Ga", 0.1667, 0.6667, 0.4143], ["Ga", 0.3333, 1.0, 0.4143], ["Ga", 0.1667, 0.1667, 0.4143], ["Ga", 0.3333, 0.5, 0.4143], ["Ga", 0.5, 0.8333, 0.4143], ["Ga", 0.5, 0.3333, 0.4143], ["Ga", 0.6667, 0.6667, 0.4143], ["Ga", 0.8333, 1.0, 0.4143], ["Ga", 0.6667, 0.1667, 0.4143], ["Ga", 0.8333, 0.5, 0.4143], ["Ga", 0.0, 0.8333, 0.4143], ["Ga", 1.0, 0.3333, 0.4143], ["N", 0.0, 0.5, 0.4012], ["N", 0.1667, 0.8333, 0.4012], ["N", 0.0, 0.0, 0.4012], ["N", 0.1667, 0.3333, 0.4012], ["N", 0.3333, 0.6667, 0.4012], ["N", 0.3333, 0.1667, 0.4012], ["N", 0.5, 0.5, 0.4012], ["N", 0.6667, 0.8333, 0.4012], ["N", 0.5, 0.0, 0.4012], ["N", 0.6667, 0.3333, 0.4012], ["N", 0.8333, 0.6667, 0.4012], ["N", 0.8333, 0.1667, 0.4012], ["Ga", 0.0, 0.5, 0.3612], ["Ga", 0.1667, 0.8333, 0.3612], ["Ga", 0.0, 0.0, 0.3612], ["Ga", 0.1667, 0.3333, 0.3612], ["Ga", 0.3333, 0.6667, 0.3612], ["Ga", 0.3333, 0.1667, 0.3612], ["Ga", 0.5, 0.5, 0.3612], ["Ga", 0.6667, 0.8333, 0.3612], ["Ga", 0.5, 0.0, 0.3612], ["Ga", 0.6667, 0.3333, 0.3612], ["Ga", 0.8333, 0.6667, 0.3612], ["Ga", 0.8333, 0.1667, 0.3612], ["N", 0.1667, 0.6667, 0.3481], ["N", 0.3333, 1.0, 0.3481], ["N", 0.1667, 0.1667, 0.3481], ["N", 0.3333, 0.5, 0.3481], ["N", 0.5, 0.8333, 0.3481], ["N", 0.5, 0.3333, 0.3481], ["N", 0.6667, 0.6667, 0.3481], ["N", 0.8333, 1.0, 0.3481], ["N", 0.6667, 0.1667, 0.3481], ["N", 0.8333, 0.5, 0.3481], ["N", 0.0, 0.8333, 0.3481], ["N", 1.0, 0.3333, 0.3481], ["H", 0.3333, 1.0, 0.3273], ["H", 0.1667, 0.1667, 0.3273], ["H", 0.3333, 0.5, 0.3273], ["H", 0.5, 0.8333, 0.3273], ["H", 0.6667, 0.6667, 0.3273], ["H", 0.6667, 0.1667, 0.3273], ["H", 0.8333, 0.5, 0.3273], ["H", 0.0, 0.8333, 0.3273], ["H", 1.0, 0.3333, 0.3273], ["Ga", 0.9996, 0.5052, 0.0137], ["Ga", 0.1589, 0.8294, 0.9978], ["Ga", 0.0117, 0.0016, 0.0006], ["Ga", 0.1536, 0.3299, 0.001], ["Ga", 0.3324, 0.6589, 0.9943], ["Ga", 0.338, 0.184, 0.9988], ["Ga", 0.5073, 0.5063, 0.9996], ["Ga", 0.6875, 0.8467, 0.9957], ["Ga", 0.5059, 0.0014, 0.0039], ["Ga", 0.6724, 0.3332, 0.9983], ["Ga", 0.8287, 0.6664, 0.9958], ["Ga", 0.8642, 0.183, 0.9991], ["N", 0.1735, 0.6713, 0.0127], ["N", 0.3362, 0.0056, 0.0094], ["N", 0.1712, 0.1723, 0.0141], ["N", 0.3312, 0.4953, 0.0116], ["N", 0.5025, 0.8312, 0.0101], ["N", 0.5093, 0.3383, 0.0127], ["N", 0.666, 0.6745, 0.0134], ["N", 0.8469, 0.0106, 0.0129], ["N", 0.6803, 0.167, 0.011], ["N", 0.8299, 0.4994, 0.0144], ["N", 0.0039, 0.8346, 0.0142], ["N", 0.0023, 0.3408, 0.0183], ["Ga", 0.1735, 0.6728, 0.0536], ["Ga", 0.332, 0.0012, 0.052], ["Ga", 0.1669, 0.1667, 0.0532], ["Ga", 0.3338, 0.4996, 0.0517], ["Ga", 0.5014, 0.8306, 0.0515], ["Ga", 0.5009, 0.3347, 0.0524], ["Ga", 0.6668, 0.6682, 0.0522], ["Ga", 0.8345, 0.0003, 0.0524], ["Ga", 0.6702, 0.1683, 0.0524], ["Ga", 0.8275, 0.5007, 0.0541], ["Ga", 0.9992, 0.8327, 0.0528], ["Ga", 0.0, 0.3306, 0.0565], ["N", 0.0, 0.5, 0.0662], ["N", 0.1667, 0.8333, 0.0662], ["N", 0.0, 0.0, 0.0662], ["N", 0.1667, 0.3333, 0.0662], ["N", 0.3333, 0.6667, 0.0662], ["N", 0.3333, 0.1667, 0.0662], ["N", 0.5, 0.5, 0.0662], ["N", 0.6667, 0.8333, 0.0662], ["N", 0.5, 0.0, 0.0662], ["N", 0.6667, 0.3333, 0.0662], ["N", 0.8333, 0.6667, 0.0662], ["N", 0.8333, 0.1667, 0.0662], ["Ga", 0.0, 0.5, 0.1062], ["Ga", 0.1667, 0.8333, 0.1062], ["Ga", 0.0, 0.0, 0.1062], ["Ga", 0.1667, 0.3333, 0.1062], ["Ga", 0.3333, 0.6667, 0.1062], ["Ga", 0.3333, 0.1667, 0.1062], ["Ga", 0.5, 0.5, 0.1062], ["Ga", 0.6667, 0.8333, 0.1062], ["Ga", 0.5, 0.0, 0.1062], ["Ga", 0.6667, 0.3333, 0.1062], ["Ga", 0.8333, 0.6667, 0.1062], ["Ga", 0.8333, 0.1667, 0.1062], ["N", 0.1667, 0.6667, 0.1193], ["N", 0.3333, 1.0, 0.1193], ["N", 0.1667, 0.1667, 0.1193], ["N", 0.3333, 0.5, 0.1193], ["N", 0.5, 0.8333, 0.1193], ["N", 0.5, 0.3333, 0.1193], ["N", 0.6667, 0.6667, 0.1193], ["N", 0.8333, 1.0, 0.1193], ["N", 0.6667, 0.1667, 0.1193], ["N", 0.8333, 0.5, 0.1193], ["N", 0.0, 0.8333, 0.1193], ["N", 1.0, 0.3333, 0.1193], ["Ga", 0.1667, 0.6667, 0.1593], ["Ga", 0.3333, 1.0, 0.1593], ["Ga", 0.1667, 0.1667, 0.1593], ["Ga", 0.3333, 0.5, 0.1593], ["Ga", 0.5, 0.8333, 0.1593], ["Ga", 0.5, 0.3333, 0.1593], ["Ga", 0.6667, 0.6667, 0.1593], ["Ga", 0.8333, 1.0, 0.1593], ["Ga", 0.6667, 0.1667, 0.1593], ["Ga", 0.8333, 0.5, 0.1593], ["Ga", 0.0, 0.8333, 0.1593], ["Ga", 1.0, 0.3333, 0.1593], ["N", 0.0, 0.5, 0.1724], ["N", 0.1667, 0.8333, 0.1724], ["N", 0.0, 0.0, 0.1724], ["N", 0.1667, 0.3333, 0.1724], ["N", 0.3333, 0.6667, 0.1724], ["N", 0.3333, 0.1667, 0.1724], ["N", 0.5, 0.5, 0.1724], ["N", 0.6667, 0.8333, 0.1724], ["N", 0.5, 0.0, 0.1724], ["N", 0.6667, 0.3333, 0.1724], ["N", 0.8333, 0.6667, 0.1724], ["N", 0.8333, 0.1667, 0.1724], ["Ga", 0.0, 0.5, 0.2124], ["Ga", 0.1667, 0.8333, 0.2124], ["Ga", 0.0, 0.0, 0.2124], ["Ga", 0.1667, 0.3333, 0.2124], ["Ga", 0.3333, 0.6667, 0.2124], ["Ga", 0.3333, 0.1667, 0.2124], ["Ga", 0.5, 0.5, 0.2124], ["Ga", 0.6667, 0.8333, 0.2124], ["Ga", 0.5, 0.0, 0.2124], ["Ga", 0.6667, 0.3333, 0.2124], ["Ga", 0.8333, 0.6667, 0.2124], ["Ga", 0.8333, 0.1667, 0.2124], ["N", 0.1667, 0.6667, 0.2255], ["N", 0.3333, 1.0, 0.2255], ["N", 0.1667, 0.1667, 0.2255], ["N", 0.3333, 0.5, 0.2255], ["N", 0.5, 0.8333, 0.2255], ["N", 0.5, 0.3333, 0.2255], ["N", 0.6667, 0.6667, 0.2255], ["N", 0.8333, 1.0, 0.2255], ["N", 0.6667, 0.1667, 0.2255], ["N", 0.8333, 0.5, 0.2255], ["N", 0.0, 0.8333, 0.2255], ["N", 1.0, 0.3333, 0.2255], ["H", 0.3333, 1.0, 0.2463], ["H", 0.1667, 0.1667, 0.2463], ["H", 0.3333, 0.5, 0.2463], ["H", 0.5, 0.8333, 0.2463], ["H", 0.6667, 0.6667, 0.2463], ["H", 0.6667, 0.1667, 0.2463], ["H", 0.8333, 0.5, 0.2463], ["H", 0.0, 0.8333, 0.2463], ["H", 1.0, 0.3333, 0.2463], ["Y", 0.2757, 0.3833, 0.9424], ["La", 0.3069, 0.7455, 0.8984], ["O", 0.8873, 0.1097, 0.6626], ["La", 0.955, 0.9954, 0.8138], ["N", 0.0847, 0.6014, 0.7925], ["O", 0.9923, 0.941, 0.9095], ["O", 0.6843, 0.3211, 0.9615], ["La", 0.6656, 0.0264, 0.6376], ["N", 0.2095, 0.1239, 0.6602], ["O", 0.7103, 0.6852, 0.9135], ["Y", 0.3291, 0.0126, 0.6404], ["N", 0.9984, 0.6496, 0.7268], ["O", 0.5296, 0.1698, 0.7606], ["N", 0.0372, 0.2824, 0.9678], ["N", 0.1546, 0.8146, 0.8782], ["O", 0.7113, 0.058, 0.728], ["O", 0.0695, 0.5437, 0.6108], ["La", 0.7217, 0.3815, 0.8381], ["N", 0.9058, 0.4716, 0.6655], ["La", 0.0121, 0.0182, 0.6363], ["La", 0.5322, 0.0946, 0.7145], ["La", 0.7756, 0.8918, 0.8825], ["O", 0.1537, 0.2905, 0.611], ["N", 0.0013, 0.0134, 0.7225], ["O", 0.0273, 0.3365, 0.7211], ["Y", 0.2166, 0.1091, 0.706], ["N", 0.3623, 0.1871, 0.8957], ["Y", 0.9042, 0.1236, 0.7062], ["La", 0.8912, 0.7683, 0.708], ["O", 0.4033, 0.5303, 0.9087], ["La", 0.0064, 0.3072, 0.8818], ["La", 0.0512, 0.542, 0.9519], ["O", 0.6878, 0.8569, 0.6103], ["Y", 0.999, 0.6742, 0.6371], ["O", 0.082, 0.5302, 0.9068], ["La", 0.2566, 0.0263, 0.936], ["La", 0.122, 0.7727, 0.828], ["N", 0.6483, 0.6222, 0.7226], ["O", 0.7001, 0.4843, 0.7817], ["O", 0.1374, 0.8827, 0.6114], ["O", 0.8817, 0.5831, 0.9311], ["N", 0.7352, 0.8786, 0.9581], ["Y", 0.6691, 0.3548, 0.6552], ["Y", 0.9006, 0.4376, 0.71], ["O", 0.9658, 0.4873, 0.8489], ["O", 0.1258, 0.7932, 0.9605], ["La", 0.6747, 0.6786, 0.6399], ["O", 0.6868, 0.2942, 0.6143], ["N", 0.9172, 0.7657, 0.8051], ["Y", 0.938, 0.0931, 0.9394], ["Y", 0.5749, 0.405, 0.7437], ["O", 0.543, 0.1239, 0.6642], ["La", 0.396, 0.4019, 0.8714], ["N", 0.3025, 0.6131, 0.9564], ["O", 0.5309, 0.7821, 0.6591], ["N", 0.6535, 0.914, 0.7856], ["Y", 0.3376, 0.3382, 0.6366], ["Y", 0.1543, 0.3041, 0.7525], ["Y", 0.5423, 0.6962, 0.9393], ["O", 0.4155, 0.9491, 0.9236], ["La", 0.0838, 0.4105, 0.8146], ["O", 0.2937, 0.9629, 0.7085], ["La", 0.3139, 0.695, 0.7734], ["O", 0.7217, 0.3516, 0.8878], ["O", 0.2557, 0.4672, 0.7813], ["O", 0.7316, 0.8465, 0.8371], ["O", 0.9172, 0.8041, 0.6605], ["Y", 0.1552, 0.0335, 0.8745], ["Y", 0.5577, 0.9029, 0.8281], ["Y", 0.8922, 0.7829, 0.9441], ["O", 0.3357, 0.2256, 0.962], ["O", 0.6753, 0.3384, 0.7116], ["O", 0.2324, 0.7816, 0.6543], ["La", 0.2195, 0.7332, 0.7016], ["N", 0.5599, 0.7649, 0.7896], ["N", 0.6237, 0.1369, 0.8221], ["O", 0.9831, 0.0743, 0.8585], ["O", 0.4644, 0.5375, 0.6103], ["O", 0.4526, 0.9426, 0.6113], ["O", 0.0408, 0.9991, 0.9635], ["O", 0.1909, 0.0259, 0.8278], ["La", 0.5852, 0.1043, 0.8951], ["O", 0.2576, 0.4798, 0.6581], ["N", 0.3414, 0.3188, 0.7283], ["O", 0.5362, 0.4505, 0.6607], ["La", 0.6312, 0.4256, 0.9294], ["O", 0.9849, 0.2028, 0.7854], ["Y", 0.676, 0.6532, 0.8112], ["La", 0.9324, 0.6101, 0.8863], ["La", 0.413, 0.1058, 0.8036], ["O", 0.5157, 0.5143, 0.9613], ["O", 0.8049, 0.1041, 0.9037], ["La", 0.6269, 0.8107, 0.7411], ["Y", 0.9225, 0.6262, 0.7725], ["O", 0.1187, 0.2519, 0.9128], ["O", 0.3555, 0.876, 0.8092], ["O", 0.3644, 0.1843, 0.6114], ["O", 0.5332, 0.8842, 0.8745], ["O", 0.2009, 0.4051, 0.8529], ["N", 0.5952, 0.4876, 0.8426], ["La", 0.7375, 0.1408, 0.7774], ["La", 0.4197, 0.526, 0.699], ["N", 0.3894, 0.7048, 0.7254], ["La", 0.0119, 0.3537, 0.6406], ["La", 0.3529, 0.6852, 0.6311], ["N", 0.8137, 0.6324, 0.6128], ["O", 0.8609, 0.1617, 0.6104]]}, "definitions": "The barrier for holes is the channel's valence edge less the insulator's, and that for electrons is the insulator's conduction edge less the channel's. By our own rule, the glass's valence edge passes over one filled level for every 20 anions, which in oxides usually puts it 0.2 to 0.7 eV under the highest, and with nitrogen can put it further. Its conduction edge passes over up to as many empty levels that are spread over fewer than ten atoms.", "run_times": ["r²SCAN and HSE06 on the channel's crystal (4 atoms): 11 s on 16 vCPUs (Intel Xeon).", "melt, quench and vibrations of the glass with PET-MAD, 6 runs (92 atoms): 1,525 to 1,939 s each on 4 vCPUs (AMD EPYC).", "r²SCAN relaxation of the glass in the DFT code, 6 runs (92 atoms): 209 to 1,640 s each on 16 vCPUs (AMD EPYC, Intel Xeon).", "levels of the glass in the DFT code, once with HSE06 and twice with dielectric-dependent PBE0, 6 runs (92 atoms): 271 to 1,135 s each on 16 vCPUs (AMD EPYC, Intel Xeon).", "melt and quench of the insulator on the channel with PET-MAD, 10 runs (275 atoms): 902 to 1,723 s each on 16 vCPUs (AMD EPYC).", "r²SCAN relaxation of the stack in the DFT code, 10 runs (365 atoms): 651 to 1,930 s each on 16 vCPUs (AMD EPYC, Intel Xeon)."]}